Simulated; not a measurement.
{"material": "amorphous Hf₃₆Sc₂₆Zr₂₃Al₁₅ oxide", "nominal_atomic_percent": {"Al": 5.37, "Hf": 12.88, "O": 64.22, "Sc": 9.3, "Zr": 8.23}, "how_its_cells_were_made": "The learned potential PET-MAD-S 1.6 cooled 6 melts of about 101 atoms (starting temperature 4100 to 4500 K) at 90 to 290 K/ps, with its pressure corrected to DFT's, to 45% of their starting temperature, and then to 300 K in a few ps. VASP, in r²SCAN+rVV10 without spin, then relaxed each glass's atoms and volume at 0 K. Springs kept the hot anions from pairing. So fast a quench leaves more disorder than a real glass has, and the composition may really crystallise or unmix.", "cell": "Number 5 of 6. One cell's values scatter about the glass's.", "atoms_in_the_cell": {"Al": 6, "Hf": 13, "O": 66, "Sc": 10, "Zr": 8}, "structure": {"method": "A learned potential's quench, last relaxed in r²SCAN+rVV10 by our DFT code.", "cubic_cell_side_angstrom": 10.63, "positions_angstrom": {"Al": [[0.12, 3.23, 4.33], [0.39, 6.03, 3.47], [10.29, 0.79, 9.15], [8.14, 7.24, 4.44], [1.7, 2.32, 7.64], [1.53, 9.8, 10.61]], "Hf": [[4.91, 5.32, 10.56], [9.84, 3.85, 7.38], [10.2, 8.78, 2.15], [7.84, 4.16, 3.01], [9.55, 1.33, 2.02], [4.35, 7.44, 7.95], [8.26, 9.31, 7.44], [8.01, 1.21, 5.31], [7.09, 7.59, 0.17], [2.81, 10.29, 7.25], [3.47, 2.3, 10.15], [9.99, 7.07, 9.45], [8.03, 4.2, 10.37]], "O": [[9.38, 10.42, 6.0], [1.31, 6.52, 4.95], [3.23, 6.17, 9.69], [10.54, 5.9, 7.76], [1.83, 3.37, 9.43], [4.54, 0.2, 2.05], [9.31, 10.28, 3.23], [6.39, 0.65, 4.03], [7.53, 0.83, 1.43], [8.65, 7.43, 6.13], [8.41, 8.69, 1.34], [4.28, 0.38, 5.95], [9.77, 4.06, 9.42], [4.4, 8.29, 3.91], [5.41, 5.73, 7.23], [8.5, 2.3, 3.53], [1.08, 10.4, 9.03], [8.0, 4.61, 7.12], [1.21, 5.18, 2.01], [6.53, 9.62, 10.0], [1.76, 3.9, 4.29], [2.76, 6.37, 7.16], [1.98, 2.66, 1.31], [10.02, 1.66, 0.06], [6.38, 5.94, 1.29], [3.79, 6.02, 1.6], [0.62, 10.46, 1.46], [3.74, 2.2, 3.37], [3.77, 9.32, 8.79], [5.32, 7.33, 9.81], [6.68, 2.45, 6.19], [1.36, 3.94, 6.94], [8.07, 7.68, 8.9], [7.0, 3.38, 1.24], [7.02, 8.54, 4.18], [0.48, 1.71, 3.42], [8.74, 0.03, 8.85], [2.85, 8.69, 0.59], [6.07, 3.31, 3.59], [5.26, 1.24, 10.46], [7.17, 5.88, 3.91], [1.33, 7.63, 2.67], [1.67, 1.15, 6.28], [8.75, 6.18, 0.18], [1.99, 10.08, 3.75], [6.2, 8.2, 7.11], [9.67, 7.33, 3.56], [9.42, 3.66, 1.51], [2.81, 0.47, 0.27], [7.31, 2.72, 9.08], [4.23, 3.47, 6.35], [9.74, 2.61, 5.69], [9.83, 4.72, 3.91], [1.3, 9.12, 6.0], [0.83, 5.77, 10.23], [0.36, 8.26, 0.18], [4.56, 3.78, 9.17], [5.77, 8.5, 1.58], [3.72, 8.6, 6.32], [10.6, 2.07, 8.05], [3.96, 5.48, 4.06], [6.97, 10.52, 6.51], [6.68, 5.25, 9.34], [3.14, 1.47, 8.3], [10.23, 8.47, 8.01], [4.37, 3.5, 1.1]], "Sc": [[7.23, 0.86, 10.0], [0.48, 0.21, 5.06], [1.86, 5.24, 8.51], [3.05, 4.2, 2.69], [5.32, 6.71, 3.0], [5.54, 9.38, 5.5], [7.25, 6.45, 7.48], [7.02, 9.76, 2.6], [2.86, 4.94, 5.64], [0.1, 7.46, 6.42]], "Zr": [[5.65, 2.02, 2.04], [6.01, 3.78, 7.7], [2.53, 8.25, 4.48], [2.5, 0.83, 2.35], [4.65, 9.72, 0.15], [0.5, 3.8, 0.43], [2.11, 6.84, 0.84], [4.91, 2.1, 5.11]]}}, "density": {"method": "The volume that VASP's r²SCAN+rVV10 gave after the learned potential's quench.", "known_error": "It was 4% from the measured density (root mean square) in 45 oxide glasses and dense films.", "g_per_cm3": 6.52}, "thermal_conductivity": {"method": "Calculated by the harmonic theory of Allen and Feldman, in r²SCAN+rVV10 without spin, by our plane-wave PAW DFT code. That relaxed the cell's atoms again at its volume, to 0.003 eV/Å, and found its force constants by perturbation theory, at 500 eV and Γ. They were interpolated to 4×4×4 wavevectors, with the long-ranged forces of the Born charges. A mode's diffusivity sums its couplings to the others by the heat flux, and we gave that sum's delta function a Gaussian's standard deviation of 1.2 meV, which is four spacings of the lower half of the modes. The modes have Bose–Einstein statistics, and the structure is frozen at every temperature. Anharmonicity, the long free paths of sound waves, any electrons' heat and a film's interfaces are left out.", "known_error": "It usually reads low, and it failed its check on films. For about 55 bulk oxide glasses at room temperature, it gave a median 0.8 of the measured value, and 0.65 to 1.1 for eight in ten. About a quarter of those were measured as diffusivities, which we multiplied by our own heat capacities. For 19 oxide and nitride films the median was 0.8 too, but that range was 0.5 to 1.6, and it predicted the changes between one laboratory's films no better than assuming none. In–Zn and In–Ga–Zn oxides read 0.45 to 0.75, and no oxide of Hf or Zr could be checked. Other temperatures are nearly unchecked, and the cold values can be much lower still, as Si₃N₄'s was at 100 K.", "at_300_k_w_per_m_k": 1.02, "along_x_y_and_z_at_300_k_w_per_m_k": [1.04, 1.07, 0.968], "by_temperature_w_per_m_k": {"100 K": 0.449, "150 K": 0.664, "200 K": 0.826, "250 K": 0.941, "300 K": 1.02, "400 K": 1.12, "500 K": 1.18, "600 K": 1.21}}, "dielectric_response": {"method": "Perturbation theory in r²SCAN+rVV10 by our DFT code, on a shifted 2×2×2 mesh, with the ions' part from the harmonic modes at Γ. One soft mode can dominate that part in a cell.", "known_error": "These weren't themselves checked against measurements. In 356 oxide cells both constants were a median 2% above those of a method in VASP, whose static constant erred by about 25% against measured oxides. That one was 1.6 to 1.8 times too high for five of nine films with much La or Zr, and only 0.4 to 0.6 of the four highest measured constants, those of Nb₂O₅, SrTa₂O₆, LaLuO₃ and a bismuth borate.", "electronic_dielectric_constant": 4.34, "static_dielectric_constant": 19.5, "mean_born_charges_e": {"Al": 2.99, "Hf": 4.93, "O": -2.42, "Sc": 3.77, "Zr": 5.04}}, "notes_on_the_results": {"remarks": ["1 of the 6 melts showed Bragg peaks at first, and ended amorphous only when cooled again, faster."]}, "run_times": ["r²SCAN+rVV10 relaxation, perturbation theory with a field and Allen–Feldman sums in our DFT code (103 atoms): 664 s on 16 vCPUs (AMD EPYC)."]}